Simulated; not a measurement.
{"material": "amorphous SiO₂/largely crystalline HfO₂ with an oxide layer of 75% Nb and 25% Ta", "family": "dipole layers between amorphous silica and largely crystalline hafnia", "design": {"dopant": "Ta", "codopant": "Nb", "share": 75}, "added_cations_1e14_per_cm2": {"Nb": 5.44, "Ta": 1.81}, "method": "Learned potentials made this structure. NEP89 quenched the two films, and PET-MAD relaxed them, and then, with every mass set to 25 u, melted the middle of the stack at 5000 K, held it at 3200 K for 4.5 ps, cooled it to 1400 K in 9 ps and then to 100 K, and relaxed it. r²SCAN at 500 eV (PAW, Γ point, dipole correction) then relaxed it for up to 12 steps, towards 0.12 eV/Å. Atoms tagged 0 stayed where the potentials put them, and those tagged 2 moved as one body. The undoped stacks' and crystalline oxides' values were calculated beforehand in the DFT code, with the same PAW files. A threshold shift is the vacuum step of a blank, which is the same stack with a layer of HfO₂, less this stack's.", "check_against_measurements": "This method missed its check: for six elements, differences between mean shifts were 0.32 V off, where 0.25 was allowed and predicting no change gives 0.44. That supports a large change's direction, and not its size. The other quantities are unchecked. No measured shift was compared for Nb.", "limits": "There is no silicon channel, gate metal or fixed charge, and the layer was put at the interface by hand. The potentials have no explicit long-range electrostatics. PET-MAD's energies favour large dipoles more than r²SCAN's do, so it probably exaggerates differences between layers. The slab's free faces can set its gap. The melt's height is fixed by an assumed volume for each oxide, which the added thickness mostly repeats.", "note": "This is one small glass. Its step scatters from glass to glass by 0.6 to 1.2 V, depending on the layer, so only the mean of many is a prediction. A state's shares are as the DFT code divides it among the atoms, and another division would give other shares.", "zero_of_the_shifts": "The blank only adds HfO₂ to HfO₂, which should shift nothing, yet its vacuum step lies 0.26 ± 0.05 V from that of the stack with no layer, for an unknown cause. So the zero of these shifts is unsure by about that much, and those from the blank were mostly more negative than the measured ones.", "threshold_shift_of_all_cells_V": {"mean": -0.292, "standard_error": 0.065, "cells": 128, "mean_from_the_stack_with_no_layer": -0.027}, "r2SCAN": {"vacuum_step_hafnia_less_silica_eV": -1.711, "slab_gap_eV": 3.192, "highest_filled_state_shares": {"Si": 0.0, "O": 0.95, "Hf": 0.03, "Nb": 0.01, "Ta": 0.01}, "lowest_empty_state_shares": {"Si": 0.0, "O": 0.31, "Hf": 0.07, "Nb": 0.6, "Ta": 0.01}, "threshold_shift_V": -0.201, "largest_force_left_eV_per_angstrom": 0.089, "dopants": {"Nb": {"effective_coordination_number": 5.04, "oxygen_bond_angstrom": 1.936, "share_of_its_oxygens_on_Si": 0.27, "share_of_its_oxygens_on_Hf": 0.58}, "Ta": {"effective_coordination_number": 4.86, "oxygen_bond_angstrom": 1.946, "share_of_its_oxygens_on_Si": 0.1, "share_of_its_oxygens_on_Hf": 0.8}}, "Si_O_Si_bridges": 43, "oxygens_on_one_Si": 10, "O_O_bonds": 0}, "structure_from_the_learned_potentials": {"cell_angstrom": [10.5, 10.5, 30.0], "elements": "Si Si O O O O Si Si O Si Si Si O O Si O O O O O Si Si Si O Si Si O O Si Si O Si O O O O O Si Si O O O O O O O O O O O Si O Si O O O Si O O O Si O O O O O O O O Si Si O O O O O O O O Hf Hf O Hf Hf O O Hf O O Hf Hf O O O Hf O O O O O O O Hf O O Hf Hf Hf Hf O O Hf Hf O O O Hf Hf O O O O O O Hf O O Hf Hf O O O O Hf O O Hf O O O Hf O Hf O O O O Nb O O O Nb Ta O Nb Ta O O Nb O O O O O O O Nb O O Nb O O", "tags": "0101000101110111110101010110000011101111000110111011010110100001100110101222221122222221122112121212111111122221122122211121221212122111112211111111111111111111111111111111", "positions_angstrom": [[0.085, 1.847, 6.425], [1.006, 8.138, 9.447], [5.733, 1.923, 9.087], [1.646, 4.452, 11.445], [9.48, 2.924, 5.794], [9.494, 8.159, 6.365], [8.336, 3.964, 6.42], [0.374, 9.563, 11.946], [6.788, 7.422, 6.135], [3.28, 4.341, 11.227], [7.021, 1.703, 10.066], [0.698, 1.286, 13.777], [6.843, 3.628, 5.846], [5.36, 7.785, 12.549], [6.1, 8.656, 13.745], [2.826, 7.737, 12.159], [4.036, 5.767, 11.072], [9.445, 10.283, 11.617], [8.656, 5.58, 6.316], [7.417, 9.316, 13.053], [0.212, 9.227, 6.716], [0.188, 3.701, 11.688], [4.4, 2.756, 8.692], [9.32, 4.44, 12.279], [8.275, 7.118, 6.797], [8.626, 7.12, 9.92], [1.248, 9.185, 10.644], [4.267, 8.167, 5.354], [3.259, 9.254, 6.104], [3.869, 7.798, 8.472], [1.657, 8.867, 5.992], [5.261, 3.991, 6.107], [3.141, 6.282, 14.507], [7.987, 5.75, 10.538], [0.176, 8.21, 12.789], [4.216, 2.88, 5.482], [4.103, 1.044, 16.502], [3.915, 5.322, 15.541], [7.836, 4.488, 11.557], [3.589, 3.389, 9.939], [1.594, 2.156, 5.876], [10.28, 0.24, 6.229], [2.362, 7.375, 8.9], [4.582, 7.994, 9.953], [9.841, 0.946, 14.593], [8.092, 7.309, 8.417], [8.376, 1.455, 9.234], [1.875, 1.335, 14.93], [7.334, 3.115, 10.834], [3.715, 9.208, 7.674], [5.413, 3.88, 13.361], [7.986, 8.378, 10.694], [5.203, 6.975, 6.033], [6.645, 4.681, 12.642], [8.313, 3.641, 8.001], [0.522, 2.586, 12.814], [7.924, 9.727, 11.58], [0.012, 2.103, 8.026], [10.275, 7.114, 9.853], [4.516, 6.73, 7.472], [3.172, 1.799, 6.153], [5.078, 5.465, 5.407], [3.427, 1.845, 7.764], [6.576, 7.783, 15.035], [10.106, 3.316, 10.199], [3.462, 0.288, 5.596], [4.916, 3.97, 7.719], [4.048, 3.685, 12.496], [6.906, 0.389, 11.017], [9.313, 2.744, 8.895], [4.229, 7.353, 11.438], [0.502, 9.185, 8.334], [2.756, 9.418, 17.257], [4.365, 4.329, 22.834], [1.888, 2.573, 24.591], [4.697, 6.078, 24.645], [9.947, 2.571, 24.646], [1.888, 6.076, 24.592], [5.217, 9.965, 14.269], [9.666, 7.944, 20.269], [3.254, 9.575, 23.118], [7.137, 9.577, 24.59], [5.842, 7.824, 24.22], [0.59, 4.321, 24.221], [4.364, 0.826, 22.834], [1.837, 7.826, 22.633], [0.59, 7.822, 24.22], [5.712, 9.158, 17.23], [0.221, 4.185, 18.999], [0.593, 0.822, 24.221], [8.505, 9.574, 23.118], [8.395, 0.915, 19.094], [8.298, 2.736, 20.951], [9.617, 0.823, 22.833], [4.252, 2.515, 19.467], [7.087, 7.822, 22.633], [2.874, 0.864, 18.92], [1.888, 9.574, 24.591], [3.093, 9.647, 21.003], [7.139, 6.077, 24.593], [7.207, 0.773, 15.698], [2.884, 2.576, 20.984], [6.756, 4.277, 20.527], [6.119, 7.011, 18.546], [0.553, 6.394, 20.683], [2.106, 7.888, 20.491], [1.522, 4.593, 20.542], [3.253, 6.078, 23.119], [5.84, 0.824, 24.221], [4.696, 9.575, 24.645], [7.135, 2.574, 24.59], [4.39, 9.741, 18.559], [9.106, 0.532, 16.361], [9.948, 6.072, 24.643], [1.837, 4.325, 22.635], [1.727, 8.467, 15.09], [8.504, 2.572, 23.119], [8.504, 6.073, 23.118], [4.694, 2.578, 24.646], [8.255, 9.386, 21.035], [5.745, 2.491, 20.876], [8.276, 7.96, 18.871], [9.615, 4.32, 22.834], [8.343, 6.325, 20.985], [3.254, 2.577, 23.118], [7.087, 0.824, 22.634], [8.372, 9.2, 16.629], [5.839, 4.326, 24.222], [9.419, 5.724, 15.148], [7.084, 4.326, 22.635], [0.456, 10.306, 16.936], [1.837, 0.827, 22.633], [9.615, 7.824, 22.831], [6.788, 7.655, 20.401], [0.472, 5.905, 13.935], [3.02, 6.003, 20.893], [6.892, 0.628, 20.435], [8.96, 2.47, 17.219], [4.366, 7.827, 22.832], [9.947, 9.572, 24.645], [1.646, 0.627, 20.604], [1.867, 6.304, 17.3], [4.404, 5.977, 18.895], [5.478, 0.995, 18.935], [4.496, 5.95, 16.894], [2.821, 4.315, 18.926], [7.754, 5.946, 16.627], [2.148, 0.749, 16.717], [2.861, 4.132, 16.009], [1.229, 0.131, 12.787], [0.742, 8.124, 18.847], [1.485, 4.271, 17.311], [7.597, 3.916, 16.773], [5.775, 9.421, 20.216], [1.162, 7.996, 16.967], [7.107, 7.886, 16.971], [6.102, 2.968, 16.53], [10.46, 4.615, 16.344], [9.283, 2.616, 19.261], [10.108, 7.327, 16.244], [7.954, 4.088, 18.843], [5.735, 2.34, 13.8], [5.15, 4.722, 14.693], [0.271, 2.04, 20.285], [1.401, 2.351, 17.415], [5.662, 5.991, 20.744], [5.535, 1.105, 15.217], [3.63, 7.873, 19.164], [5.347, 4.137, 19.01], [1.706, 7.3, 13.67], [0.534, 9.452, 20.825], [8.298, 4.038, 15.047]]}, "structure_after_r2SCAN": {"cell_angstrom": [10.5, 10.5, 30.0], "elements": "Si Si O O O O Si Si O Si Si Si O O Si O O O O O Si Si Si O Si Si O O Si Si O Si O O O O O Si Si O O O O O O O O O O O Si O Si O O O Si O O O Si O O O O O O O O Si Si O O O O O O O O Hf Hf O Hf Hf O O Hf O O Hf Hf O O O Hf O O O O O O O Hf O O Hf Hf Hf Hf O O Hf Hf O O O Hf Hf O O O O O O Hf O O Hf Hf O O O O Hf O O Hf O O O Hf O Hf O O O O Nb O O O Nb Ta O Nb Ta O O Nb O O O O O O O Nb O O Nb O O", "tags": "0101000101110111110101010110000011101111000110111011010110100001100110101222221122222221122112121212111111122221122122211121221212122111112211111111111111111111111111111111", "positions_angstrom": [[0.085, 1.847, 6.425], [1.003, 8.131, 9.437], [5.733, 1.923, 9.087], [1.646, 4.489, 11.382], [9.48, 2.924, 5.794], [9.494, 8.159, 6.365], [8.336, 3.964, 6.42], [0.378, 9.606, 11.923], [6.788, 7.422, 6.135], [3.277, 4.358, 11.194], [7.023, 1.681, 10.052], [0.72, 1.325, 13.713], [6.843, 3.628, 5.846], [5.358, 7.789, 12.497], [6.088, 8.669, 13.682], [2.821, 7.729, 12.062], [4.051, 5.77, 11.006], [9.444, 10.305, 11.594], [8.656, 5.58, 6.316], [7.432, 9.309, 13.028], [0.212, 9.227, 6.716], [0.192, 3.753, 11.669], [4.4, 2.756, 8.692], [9.308, 4.482, 12.262], [8.275, 7.118, 6.797], [8.643, 7.1, 9.902], [1.233, 9.176, 10.632], [4.267, 8.167, 5.354], [3.259, 9.254, 6.104], [3.869, 7.798, 8.472], [1.657, 8.867, 5.992], [5.261, 3.991, 6.107], [3.189, 6.287, 14.39], [7.997, 5.72, 10.475], [0.2, 8.292, 12.836], [4.216, 2.88, 5.482], [4.132, 1.052, 16.386], [3.955, 5.344, 15.443], [7.829, 4.482, 11.509], [3.588, 3.38, 9.936], [1.594, 2.156, 5.876], [10.28, 0.24, 6.229], [2.362, 7.375, 8.9], [4.607, 8.012, 9.926], [9.862, 0.935, 14.5], [8.092, 7.309, 8.417], [8.384, 1.45, 9.227], [1.898, 1.367, 14.852], [7.347, 3.079, 10.846], [3.715, 9.208, 7.674], [5.422, 3.897, 13.297], [8.03, 8.344, 10.711], [5.203, 6.975, 6.033], [6.621, 4.723, 12.557], [8.313, 3.641, 8.001], [0.528, 2.659, 12.807], [7.938, 9.719, 11.555], [0.012, 2.103, 8.026], [10.29, 7.084, 9.841], [4.516, 6.73, 7.472], [3.172, 1.799, 6.153], [5.078, 5.465, 5.407], [3.427, 1.845, 7.764], [6.543, 7.768, 14.951], [10.088, 3.34, 10.198], [3.462, 0.288, 5.596], [4.916, 3.97, 7.719], [4.023, 3.729, 12.487], [6.901, 0.351, 10.978], [9.313, 2.744, 8.895], [4.248, 7.347, 11.384], [0.502, 9.185, 8.334], [2.786, 9.434, 17.198], [4.477, 4.363, 22.659], [2.001, 2.608, 24.416], [4.81, 6.113, 24.47], [10.06, 2.606, 24.471], [2.001, 6.11, 24.417], [5.209, 9.982, 14.178], [9.743, 7.962, 20.081], [3.367, 9.61, 22.943], [7.25, 9.612, 24.415], [5.955, 7.859, 24.045], [0.703, 4.355, 24.046], [4.477, 0.861, 22.659], [1.949, 7.861, 22.458], [0.702, 7.857, 24.045], [5.764, 9.14, 17.15], [0.269, 4.245, 18.845], [0.706, 0.856, 24.046], [8.618, 9.609, 22.943], [8.516, 0.928, 18.919], [8.413, 2.771, 20.774], [9.73, 0.858, 22.658], [4.367, 2.539, 19.3], [7.2, 7.856, 22.458], [2.94, 0.923, 18.762], [2.001, 9.608, 24.416], [3.187, 9.689, 20.81], [7.251, 6.112, 24.418], [7.229, 0.747, 15.604], [3.003, 2.614, 20.821], [6.853, 4.312, 20.362], [6.213, 6.952, 18.423], [0.647, 6.413, 20.529], [2.178, 7.916, 20.318], [1.606, 4.6, 20.379], [3.366, 6.112, 22.944], [5.952, 0.859, 24.046], [4.809, 9.609, 24.47], [7.247, 2.608, 24.415], [4.442, 9.758, 18.451], [9.126, 0.501, 16.262], [10.06, 6.107, 24.468], [1.95, 4.36, 22.46], [1.894, 8.506, 15.001], [8.616, 2.606, 22.944], [8.617, 6.107, 22.943], [4.807, 2.613, 24.471], [8.357, 9.422, 20.862], [5.854, 2.519, 20.709], [8.331, 7.984, 18.711], [9.727, 4.355, 22.659], [8.432, 6.344, 20.814], [3.367, 2.612, 22.943], [7.199, 0.859, 22.459], [8.428, 9.158, 16.465], [5.952, 4.361, 24.047], [9.467, 5.69, 14.901], [7.197, 4.361, 22.46], [0.492, 10.294, 16.799], [1.95, 0.862, 22.458], [9.728, 7.858, 22.656], [6.855, 7.667, 20.255], [0.562, 5.851, 13.734], [3.105, 6.015, 20.717], [7.006, 0.641, 20.26], [9.016, 2.485, 17.058], [4.478, 7.861, 22.657], [10.06, 9.607, 24.47], [1.722, 0.668, 20.445], [1.871, 6.312, 17.155], [4.456, 5.977, 18.78], [5.57, 0.997, 18.79], [4.507, 6.008, 16.785], [2.884, 4.327, 18.758], [7.833, 5.948, 16.454], [2.186, 0.759, 16.635], [2.911, 4.142, 15.888], [1.26, 0.213, 12.681], [0.788, 8.127, 18.682], [1.504, 4.289, 17.15], [7.653, 3.917, 16.614], [5.87, 9.44, 20.093], [1.186, 8.015, 16.785], [7.148, 7.859, 16.845], [6.152, 2.958, 16.418], [10.484, 4.639, 16.167], [9.384, 2.663, 19.083], [10.188, 7.328, 15.955], [8.05, 4.11, 18.676], [5.767, 2.35, 13.689], [5.21, 4.733, 14.641], [0.378, 2.116, 20.144], [1.393, 2.368, 17.306], [5.742, 6.005, 20.634], [5.57, 1.12, 15.112], [3.732, 7.878, 19.04], [5.442, 4.167, 18.859], [1.748, 7.306, 13.582], [0.63, 9.491, 20.641], [8.323, 4.013, 14.879]]}, "run_times": ["melt and quench of 2 cells with the learned potential PET-MAD, 64 runs (172 atoms): 2,526 to 6,703 s each on 4 vCPUs (AMD EPYC, Intel Xeon).", "r²SCAN relaxation, 128 runs (172 atoms): 105 to 1,336 s each on 16 vCPUs (AMD EPYC, Intel Xeon).", "HSE06 single point, 4 runs (172 atoms): 536 to 884 s each on 16 vCPUs (AMD EPYC)."]}